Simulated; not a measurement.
{"formula": "CoIr2Ga3", "space_group": "P4/mmm", "property": "electric field gradients and quadrupole couplings", "method": {"name": "r²SCAN", "program": "dft", "known_error": "These runs use the DFT code's usual PAW data, as the ground state did."}, "notes": ["The gradients are for atoms at rest. Vzz is the tensor's principal value of largest size. A coupling is the size of eQVzz/h, for the isotope's tabulated quadrupole moment Q (Stone, IAEA, INDC(NDS)-0833, 2021). A site's number counts its element's sites in the structure's order.", "Spin–orbit coupling is left out, which can move the gradients at and beside Ir. In our tests it moved some heavy elements' by next to nothing, and Bi's in Bi₂Se₃ by over half.", "The gradients are those of the magnetic state, whose order, uneven filling of the orbitals or slight distortion can give a site a gradient or an asymmetry that the structure's symmetry forbids. Where it makes a site's atoms differ, the largest is given. An NQR line leaves out the hyperfine field of that order, which would split it.", "The remaining notes are on the crystal's structure and ground state.", "r²SCAN puts the magnetic metals Cr, Fe and Co too low in energy beside many of their compounds, so one that has been made can seem unstable, most of all where that element is among its competing phases.", "r²SCAN can give a metal moments that are too large, or that the real one lacks, and can choose the wrong order."], "caution": "Some of these results are doubtful; see the notes after them.", "structure": {"cell": {"a": 2.966, "c": 8.985}, "sites": [["Co", "1a", 0, 0, 0], ["Ir", "2g", 0, 0, 0.3279], ["Ga", "1d", 0.5, 0.5, 0.5], ["Ga", "2h", 0.5, 0.5, 0.1511]], "relaxed_in": "r²SCAN", "starting_structure": "a calculated one from the Alexandria database"}, "values": {"sites": {"Co": {"Vzz_1e21_V_per_m2": 1.41, "asymmetry": 0.0, "isotope": "59Co", "quadrupole_coupling_size_MHz": 14.3, "highest_NQR_line_MHz": 3.07}, "Ir": {"Vzz_1e21_V_per_m2": 2.68, "asymmetry": 0.0, "Vzz_axis": "along c", "isotope": "191Ir", "quadrupole_coupling_size_MHz": 53.0, "highest_NQR_line_MHz": 26.5}, "Ga1": {"Vzz_1e21_V_per_m2": -0.33, "asymmetry": 0.0, "isotope": "69Ga", "quadrupole_coupling_size_MHz": 1.37, "highest_NQR_line_MHz": 0.686}, "Ga2": {"Vzz_1e21_V_per_m2": -1.0, "asymmetry": 0.0, "isotope": "69Ga", "quadrupole_coupling_size_MHz": 4.15, "highest_NQR_line_MHz": 2.07}}}, "ground_state": {"method": "r²SCAN", "program": "dft", "energy_above_hull_meV_per_atom": 53, "magnetic_order": "antiferromagnetic", "kind_of_order_is_decided_in_this_method": false}, "notes_on_the_results": {"notes": ["At Ir, a coarser mesh of k-points changes the gradient by 14%.", "By Löwdin's projections in the DFT code, Ir's d orbitals hold 8.14 electrons, and dxy + dx²−y² − (dxz + dyz)/2 − dz² is −0.03, with z along the axis of Vzz. These counts move charge from anions to cations, so they compare only between sites with like neighbours, and to about 0.03 electron. A positive imbalance makes Vzz more positive, but uneven p orbitals, which aren't counted, often outweigh it.", "The gradient at Ir is less sure than the known error says.", "At Co, Ga1 and Ga2, a coarser mesh of k-points may change the gradient by up to a quarter, or by 0.04 × 10²¹ V/m² where it is small.", "The remaining notes are on the crystal's structure and ground state.", "The magnetic order is undecided, since the lowest states are too close to rank with confidence."]}, "run_times": {"this_property": ["r²SCAN single point with electric field gradients (12 atoms, 1,350 k-points, spin-polarised): 38 s on 16 vCPUs (Intel Xeon).", "r²SCAN single point with electric field gradients on a coarser k-mesh as a check (12 atoms, 576 k-points, spin-polarised): 32 s on 4 vCPUs (Intel Xeon).", "r²SCAN single point (12 atoms, 576 k-points, spin-polarised): 39 s on 16 vCPUs (AMD EPYC).", "Together these used 23 vCPU-minutes."]}}